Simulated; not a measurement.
{"property": "capture of carriers at a defect's level", "host": "crystalline InGaZnO₄, with Ga and Zn ordered in rows", "formula": "InGaZnO4", "space_group": "P2/m", "defect": "Al on a site of Ga next to a vacancy of O", "symbol": "Al_Ga–v_O", "level": "(+2/+1)", "lies_on": "site 2 of O's 4 kinds (1 Ga and 3 In at a mean 2.15 Å in the crystal)", "series": ["Capture at the levels of Al_Ga–v_O in crystalline InGaZnO₄, with Ga and Zn ordered in rows", "Capture at the (+2/+1) level of Al_Ga in crystalline InGaZnO₄, with Ga and Zn ordered in rows, alone and with a neighbouring defect", "Capture at the (+2/+1) level of v_O in crystalline InGaZnO₄, with Ga and Zn ordered in rows, alone and with a neighbouring defect"], "method": "Every value is calculated by DFT, and not measured, in our plane-wave PAW DFT code. Each is under its method's name: the screened hybrid HSE06; DD-r²SCAN, which is r²SCAN with a share of 1/ε∞ = 0.247 of unscreened exact exchange; the middle-range hybrid HISS; or plain r²SCAN, whose gap is too narrow. The cell has 168 sites, on r²SCAN's lattice, with one mean-value k-point and smooth cutoffs centred on 510 eV (HSE06 and HISS) and 540 eV (DD-r²SCAN and r²SCAN). Each charge's start came from a search of many sites, shapes and spins in r²SCAN and HSE06, on an earlier build. HSE06 relaxed those starts. To find two states that a downhill path joins, one charge's structure is then given the other charge and relaxed. Each method relaxed both states at those spins, and followed each along the line through the minima, with closed shells kept unpolarised. Lower electronic states were searched for at both minima's structures, and not at the other points. The points take a looser SCF tolerance than the default, which moved a test's energy by under 0.2 meV. Where the carrier leaves its orbital on the defect, the difference of the two curves is extended as a straight line. Levels have Kumagai and Oba's correction (Phys. Rev. B 89, 195205), and count from that method's own band edges. The ions beyond the cell are added, as a second vibration that a point charge displaces, to the relaxation energies, Huang–Rhys factors, light, barriers and cross-sections. Cross-sections follow Alkauskas, Yan and Van de Walle (Phys. Rev. B 90, 075202), on each method's anharmonic curves. All take HSE06's electron–phonon coupling with the bands within 26 meV of the edge, uncorrected for the cell's charge, and a point charge's Sommerfeld factor at HSE06's harmonic mean mass. That analysis is by our own code. There is no spin–orbit coupling, dispersion term, vibrational entropy or narrowing of the gap by vibrations.", "lab_check": {"result": "This kind missed most of the marks that were set before it was compared with measurements. Only its levels passed. The figures are HSE06's, mostly for Si, Ge and GaN, and no gate oxide or silicon nitride was checked.", "levels": "Passed in HSE06 and DD-r²SCAN, and missed in the other two. 55 of 57 were found, and missed by 0.13 eV on average (10% of the gap), and by up to 0.67. DD-r²SCAN's missed by 0.13, HISS's by 0.18 and r²SCAN's by 0.28. Differences within a host missed by 0.14 eV, which is 90% of their mean size, though those over 0.2 eV had the right sign in 93% of pairs. The only three in oxides (Ga₂O₃ and ZnO) were all about 0.4 eV too shallow (34 to 71% of their depth). HSE06's gaps of GaN and AlN are 8% too narrow, and the other hybrids' 5 to 16% too wide. Oxides' gaps may be further off.", "relaxation_energies": "Missed. 20 were too large by 0.17 eV on average (53% of the measured mean), as an offset and not a factor, and the other hybrids' were larger still. In GaN about 0.07 eV of that comes from how the measured ones are defined. Changes within a host were good to 28%, and those over 0.1 eV had the right sign in 96% of pairs. Ten phonon energies were 37% too low, largely as they leave out the ions beyond the cell.", "light": "Missed. All 16 energies were too low, by 0.45 eV on average (17%; DD-r²SCAN's missed by 12% and HISS's by 11%) and by up to 1.3 in ZnO, though changes over 0.2 eV within a host all had the right sign. Ten widths in GaN were within 11% on average, but their order was unreliable.", "cross_sections": "Missed badly. 30 of 44 got a value. The 16 that release under three times their relaxation energy were off by a median factor of 10, and by up to 10⁵. The other 14 were off by a median factor of about 6,000, and by up to 10¹⁰ or more, nearly all too low, as were all 7 at attractive centres.", "barriers": "Missed. The cross-sections' own had a value for only 11, which missed by 0.02 eV on average, or as much as their size. Of the 16 classical barriers on the curves, 8 were under 0.1 eV, and the rest were 0.12 to 2.3 eV. So a high barrier or a small cross-section here doesn't show that the real capture is slow."}, "known_error": "A random sample, of 69 levels of 25 defects, was repeated in HSE06 in a cell about twice as large, at one k-point. In gaps over 2 eV the levels moved by 0.3% of the gap on average, the relaxation energies by 1.5% of their mean and the barriers by 5% of theirs. In narrower gaps those were 1.3%, 7% and 27%, the last mostly in a few cases. Cross-sections typically moved under twofold, but at worst by over 10⁵ (in Ge). By the later, fuller set of those repeats, about one in nine distances between the minima, and one in seven Huang–Rhys factors, moved by 10% or more. Searching 26 crossings in all coordinates changed their barriers by about 20% of their mean, and lowered 5 by over 0.1 eV. In a small cell, VASP's HSE06 repeated 172 sums of the two relaxation energies to 0.3% of their mean in the wider gaps, and to 0.5% in the narrower. In one more it ended in another electronic state, and was 55% higher. A barrier that rests on an extended curve is rough. Searching 61 defects again, with three times the random moves, found a lower state at 7 of their 183 stable charges (4%).", "definitions": "Q is the mass-weighted distance along the straight line from the higher charge's minimum (x = 0) to the lower's (x = 1). A charge's relaxation energy is its energy at the other's structure above its own minimum. Its phonon energy is from the cell's curvature along Q about that minimum, and its Huang–Rhys factor counts the phonons in its relaxation. A barrier on the curves is the least classical energy at which the two states meet, with the carrier at its band's edge. Tunnelling or a crossing off the line can make a real activation energy far lower, and a repulsive centre's field adds to it. Marcus's is (released − λ)²/4λ, for the mean relaxation energy λ, where the two are within twofold. A capture is inverted if it releases more than the final charge's relaxation energy. Light's energies are vertical ones, between the level and that band's edge. They're given where they lie in the gap and both charges keep the carrier on the defect, and don't show that it glows. A width is at half height, for a Gaussian. It takes one vibration along the line for all those in the cell, and so is narrower than they would give wherever soft and stiff ones both take part. A cross-section is for direct capture by many phonons alone, into one final structure, and is the coefficient over √(3kT/m), with the density-of-states mass. It leaves out capture through excited or hydrogen-like states, other vibrations, Auger capture and light, so a real one can be far larger. The carrier is taken to be in its band, though many oxides trap holes by themselves. A host's atom between the sites, with an empty site beside it, has sometimes just swung aside by about 1 Å, with its bonds whole. A small v is a vacancy.", "notes_with_values_in_HSE06_unless_they_name_another_method": ["Some of these results are doubtful; see the notes after them."], "band_gap_eV": {"HSE06": 3.02, "DD-r²SCAN": 4.08, "HISS": 4.04, "r²SCAN": 1.79}, "level_above_valence_band_eV": {"HSE06": 2.88, "DD-r²SCAN": 3.48, "HISS": 3.61, "r²SCAN": 1.83}, "distance_between_the_minima_u½Å": {"HSE06": 3.47, "DD-r²SCAN": 3.65, "HISS": 3.74, "r²SCAN": 3.35}, "longest_move_of_an_atom_Å": {"HSE06": 0.17, "DD-r²SCAN": 0.18, "HISS": 0.19, "r²SCAN": 0.17}, "part_of_each_relaxation_energy_from_ions_beyond_the_cell_eV": 0.26, "states": [{"charge": 2, "net_spin_μB": 0, "structure_in_HSE06": "One Al lies 0.37 Å from a 5-fold site of Ga, with 4 O at 1.73 to 1.81 Å. A 4-fold site of O is empty, 2.32 Å from the Al.", "relaxation_energy_eV": {"HSE06": 0.95, "DD-r²SCAN": 1.07, "HISS": 1.15, "r²SCAN": 0.82}, "phonon_energy_meV": {"HSE06": 22, "DD-r²SCAN": 22, "HISS": 23, "r²SCAN": 20}, "Huang_Rhys_factor": {"HSE06": 35.0, "DD-r²SCAN": 40.0, "HISS": 42.0, "r²SCAN": 31.0}}, {"charge": 1, "net_spin_μB": 1, "structure_in_HSE06": "One Al lies 0.36 Å from a 5-fold site of Ga, with 4 O at 1.73 to 1.82 Å. A 4-fold site of O is empty, 2.31 Å from the Al.", "relaxation_is_a_rough_one_from_an_extended_curve_in": "HSE06, DD-r²SCAN, HISS and r²SCAN", "relaxation_energy_eV": {"HSE06": 0.71, "DD-r²SCAN": 0.89, "HISS": 0.95, "r²SCAN": 0.59}, "phonon_energy_meV": {"HSE06": 19, "DD-r²SCAN": 21, "HISS": 22, "r²SCAN": 17}, "Huang_Rhys_factor": {"HSE06": 28.0, "DD-r²SCAN": 34.0, "HISS": 36.0, "r²SCAN": 23.0}}], "electron_capture": {"reaction": "Al_Ga–v_O(+2) + e⁻ → Al_Ga–v_O(+1)", "centre": "attractive", "energy_released_eV": {"HSE06": 0.14, "DD-r²SCAN": 0.61, "HISS": 0.44, "r²SCAN": -0.04}, "barrier_rests_on_an_extended_curve_in": "HSE06, DD-r²SCAN, HISS and r²SCAN", "barrier_on_the_curves_eV": {"DD-r²SCAN": 0.02, "HISS": 0.07}, "Marcus's_barrier_eV": {"HSE06": 0.14, "DD-r²SCAN": 0.04, "HISS": 0.09, "r²SCAN": 0.2}, "absorbed_light_that_frees_the_carrier_eV": {"HSE06": 1.09, "DD-r²SCAN": 1.68, "HISS": 1.59, "r²SCAN": 0.78}, "doubts_on_the_cross_section": "A value over 1.7e-13 cm² passes what s-wave scattering allows at 300 K, so it only shows that the capture is very fast.", "direct_multiphonon_cross_section_at_300_K_cm²": {"HSE06": 8.9e-14, "DD-r²SCAN": 4.8e-12, "HISS": 6.6e-13, "r²SCAN": 7e-15}, "its_range_among_the_hybrids_in_decades": 1.7, "in_HSE06": {"coupling_eV_per_u½Å": 0.22, "coupling_taken_at": "Al_Ga–v_O(+1)", "Sommerfeld_factor_at_300_K": 14.0, "coefficient_at_300_K_cm³_per_s": 2.1e-06, "cross_section_cm²": {"150 K": 1.4e-14, "450 K": 1.8e-13}, "its_activation_energy_near_300_K_eV": 0.05}}, "hole_capture": {"reaction": "Al_Ga–v_O(+1) + h⁺ → Al_Ga–v_O(+2)", "centre": "repulsive", "energy_released_eV": {"HSE06": 2.88, "DD-r²SCAN": 3.48, "HISS": 3.61, "r²SCAN": 1.83}, "Marcus's_barrier_eV": {"HSE06": 1.26, "DD-r²SCAN": 1.59, "HISS": 1.55, "r²SCAN": 0.45}, "emitted_light_eV": {"HSE06": 1.93, "DD-r²SCAN": 2.4, "HISS": 2.46, "r²SCAN": 1.01}, "its_width_at_0_K_eV": {"HSE06": 0.45, "DD-r²SCAN": 0.46, "HISS": 0.47, "r²SCAN": 0.42}, "doubts_on_the_cross_section": "In HSE06 the capture releases over three times its relaxation energy, where one vibration gives far too little, and other routes usually take over. The coupling along the line is very weak, as it is where symmetry forbids it, so other vibrations, or a band just past the edge, may carry the capture.", "direct_multiphonon_cross_section_at_300_K_cm²": {"HSE06": "under 1e-24", "DD-r²SCAN": "under 1e-24", "HISS": "under 1e-24", "r²SCAN": "under 1e-24"}, "in_HSE06": {"coupling_eV_per_u½Å": 0.0004, "coupling_taken_at": "Al_Ga–v_O(+1)", "Sommerfeld_factor_at_300_K": 0.00055}}, "agreement_between_methods": {"the_level_lies": {"in the gap's upper half": "HSE06, DD-r²SCAN and HISS", "outside the gap": "r²SCAN"}, "the_lower_barrier_on_the_curves_is": {"the electron's": "HSE06, DD-r²SCAN, HISS and r²SCAN"}, "the_electron's_capture_is": {"not inverted": "HSE06, DD-r²SCAN, HISS and r²SCAN"}, "the_hole's_capture_is": {"inverted": "HSE06, DD-r²SCAN, HISS and r²SCAN"}, "range_of_λ_among_the_hybrids_as_percent_of_its_mean": 23}, "atoms_in_HSE06": {"orbital_that_takes_the_carrier": "By Löwdin's projections at x = 0.5 and one k-point, which can make like atoms differ, it has 12% on In2 (mostly p), 11% on In3 (mostly p) and 8% on In1 (mostly p), and 15% on the half of the atoms that is furthest from the defect.", "bonds_and_near_distances_that_change_most_Å_from_+2_to_+1": ["In3–In2 3.578 → 3.339", "In1–In3 3.632 → 3.442", "In1–In2 3.616 → 3.432", "O10–Zn3 2.379 → 2.294", "In2–O8 2.096 → 2.162", "O9–In3 2.097 → 2.160", "O11–Ga1 2.222 → 2.160", "Zn2–O5 2.076 → 2.019", "Zn1–O6 2.066 → 2.011"], "shortest_distances_between_a_vacancy's_neighbours_Å": ["In–In 3.58 → 3.34 (3.30 in the perfect crystal)", "In–In 3.62 → 3.43 (3.32 in the perfect crystal)", "In–In 3.63 → 3.44 (3.32 in the perfect crystal)", "In–Al 4.08 → 4.03 (3.63 in the perfect crystal)", "In–Al 4.16 → 4.01 (3.61 in the perfect crystal)", "In–Al 4.20 → 4.02 (3.61 in the perfect crystal)"], "columns": "atom | place at x = 0, in Å from the defect's middle | move to x = 1, in Å | moments at x = 0 and 1, in μB | Bader charges likewise", "nearest_atoms": ["Al1 | 0.01 0.01 -1.16 | 0.00 -0.01 0.01 | 0.00 0.04 | 2.55 2.55", "O1 | 1.42 0.83 -0.59 | 0.04 0.01 -0.14 | 0.00 0.02 | -1.51 -1.52", "O2 | -1.49 0.89 -0.84 | -0.01 0.01 -0.04 | 0.00 0.01 | -1.50 -1.51", "O3 | 0.02 -1.73 -0.83 | 0.01 -0.02 -0.04 | 0.00 0.01 | -1.50 -1.51", "O4 | 0.08 0.05 -2.96 | -0.02 -0.01 -0.01 | 0.00 0.00 | -1.47 -1.46", "In1 | 1.81 1.05 2.35 | -0.08 -0.05 0.00 | 0.00 0.10 | 1.94 1.84", "In2 | -1.80 1.02 2.46 | 0.10 -0.08 -0.10 | 0.00 0.17 | 1.93 1.73", "In3 | -0.02 -2.08 2.48 | -0.01 0.13 -0.11 | 0.00 0.16 | 1.93 1.74", "O5 | 1.55 -0.89 3.19 | 0.06 -0.04 0.09 | 0.00 0.06 | -1.29 -1.29", "O6 | 0.00 1.79 3.19 | 0.00 0.07 0.09 | 0.00 0.06 | -1.29 -1.29", "O7 | -1.62 -0.94 3.34 | -0.07 -0.05 0.09 | 0.00 0.06 | -1.31 -1.32", "Zn2 | 1.66 -0.95 5.26 | 0.00 -0.01 0.03 | 0.00 0.01 | 1.36 1.36", "O8 | -3.40 1.95 3.44 | 0.08 -0.05 -0.03 | 0.00 0.00 | -1.33 -1.33", "O9 | -0.02 -3.95 3.45 | 0.00 0.10 -0.03 | 0.00 0.00 | -1.33 -1.33", "O10 | -1.71 0.92 5.46 | 0.01 -0.01 0.08 | 0.00 0.00 | -1.34 -1.34", "O11 | 1.73 0.99 5.60 | 0.00 0.00 0.06 | 0.00 0.00 | -1.34 -1.34", "Zn3 | -1.61 0.95 7.83 | -0.01 0.00 0.00 | 0.00 0.00 | 1.36 1.36", "Ga1 | 1.71 0.96 7.82 | 0.01 0.01 -0.01 | 0.00 0.00 | 1.99 1.99"]}, "curves_in_HSE06": {"columns": "x | Q in u½Å | the cell's energy in eV above its own minimum, of Al_Ga–v_O(+2) | of Al_Ga–v_O(+1). Brackets mark a point that the curve leaves out, as one charge's electrons are changing their state there or before it, and a dash one that wasn't obtained.", "points": ["-1.93 | -6.72 | 2.605 | (2.991)", "-1.42 | -4.95 | 1.403 | (1.810)", "-0.93 | -3.24 | 0.601 | (1.016)", "-0.45 | -1.57 | 0.140 | (0.535)", "0.00 | 0.00 | 0.000 | (0.293)", "0.25 | 0.87 | 0.043 | (0.195)", "0.50 | 1.74 | 0.172 | 0.102", "0.75 | 2.61 | 0.388 | 0.029", "1.00 | 3.47 | 0.689 | 0.000", "1.56 | 5.43 | 1.679 | 0.189", "1.99 | 6.91 | 2.694 | 0.618", "2.46 | 8.54 | 4.057 | 1.406", "2.95 | 10.26 | (5.706) | 2.598"]}, "host_crystal": {"primitive_cell_Å": ["6.6346 0.0248 0.0275", "-1.6479 2.8543 0.0000", "1.6985 0.9806 8.6074"], "supercell_matrix": [[-2, -3, 1], [0, 3, -1], [-1, -3, -1]], "nearest_image_Å": 13.2, "means_over_directions_in_r²SCAN": {"optical_permittivity": 4.05, "static_permittivity": 11.9, "mean_longitudinal_optical_phonon_meV": 70}, "masses_of_one_band_and_valley_in_HSE06": {"electron": {"density_of_states": 0.25, "harmonic_mean": 0.25}, "hole": {"density_of_states": 2.1, "harmonic_mean": 1.7}}}, "notes_on_the_results": {"notes_with_values_in_HSE06_unless_they_name_another_method": ["Al_Ga–v_O(+1) is never the lowest charge (a negative U), by at least 0.31 eV: +2 and 0 are equal at 2.57 eV from the valence band's edge, though their lowest states and its own aren't all on one kind of site.", "In the search for starts this pair at +1 lay above its separated parts at every Fermi level, so there it isn't bound, and would last only while they can't move.", "In r²SCAN the level lies outside the gap, so one of the two charges would give up its carrier to a band."]}, "run_times": ["HSE06 relaxation and search for lower electronic states in our DFT code, 3 runs (167 atoms): 29 to 34 s each on one H200.", "HSE06 in our DFT code: both charges' relaxations, the points of both curves, and the searches for lower electronic states (167 atoms): 210 s on one H100.", "HSE06 relaxation of the perfect supercell, and band edges in the primitive cell, in our DFT code (168 atoms): 20 s on one H200.", "HSE06 electron–phonon couplings with the band edges in our DFT code (167 atoms): 102 s on one H200.", "DD-r²SCAN in our DFT code: both charges' relaxations, the points of both curves, and the searches for lower electronic states (167 atoms): 276 s on one H200.", "DD-r²SCAN relaxation of the perfect supercell, and band edges in the primitive cell, in our DFT code (168 atoms): 27 s on one H200.", "HISS in our DFT code: both charges' relaxations, the points of both curves, and the searches for lower electronic states (167 atoms): 247 s on one H200.", "HISS relaxation of the perfect supercell, and band edges in the primitive cell, in our DFT code (168 atoms): 41 s on one H200.", "r²SCAN in our DFT code: both charges' relaxations, the points of both curves, and the searches for lower electronic states (167 atoms): 886 s on 32 vCPUs (AMD EPYC).", "r²SCAN relaxation of the perfect supercell, and band edges in the primitive cell, in our DFT code (168 atoms): 18 s on 32 vCPUs (AMD EPYC)."]}